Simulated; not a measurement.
{"formula": "V6CrFe", "space_group": "C2/m", "property": "magnetic ground state among collinear orders", "method": {"name": "r²SCAN", "program": "dft", "known_error": "On metals of V to Ni other than oxides and halides in our tests, it told rightly whether a magnet has a net moment or is an antiferromagnet in 82 of 96, made strong magnets' net moments 14% too large on average, and gave moments to 13 of 22 that have no magnetic order. Its competing phases and elements may have used any of our builds. Put on one zero, their energies agreed within 0.13 meV per atom in nine of ten, but about one magnetic run in fifty ended in another state."}, "notes": ["The moments are spins alone, and a site's is that within a sphere whose radius is about 0.4 of its atom's shortest bond.", "A label such as V2 counts that element's sites, in the structure's order.", "r²SCAN puts the magnetic metals Cr, Fe and Co too low in energy beside many of their compounds, so one that has been made can seem unstable, most of all where that element is among its competing phases.", "Plain r²SCAN's moments in the antiferromagnetic metals that we tested were about right where the measured ones are large, but 1 to 2 μB too high where those are about 2 μB or less. Plain r²SCAN also gives moments, small or large, to many metals that have no magnetic order."], "caution": "Some of these results are doubtful; see the notes after them.", "structure": {"cell": {"a": 5.08, "b": 8.197, "c": 4.984, "beta": 98.58}, "sites": [["V", "4i", 0.2484, 0, 0.4986], ["V", "8j", 0.1245, 0.25, 0.7502], ["Cr", "2a", 0, 0, 0], ["Fe", "2b", 0, 0.5, 0]], "relaxed_in": "r²SCAN", "starting_structure": "a calculated one from the Alexandria database"}, "values": {"magnetic_order": "antiferromagnetic", "kind_of_order_is_decided_in_this_method": true, "net_moment_μB_per_formula_unit": 0.0, "site_moments_μB": {"V2": [0.78, -0.78], "Cr": [1.68, -1.68], "Fe": [2.01, -2.01]}, "list_of_orders": [{"order": "the ground state's order (spins opposed in all of the Cr–V2 pairs at 2.53 Å, all of the V2–V2 pairs at 2.54 Å, all of the Cr–Fe pairs at 2.54 Å and half of the V2–V2 pairs at 2.62 Å)", "energy_meV_per_magnetic_atom": -38}, {"order": "spins opposed in all of the Cr–V2 pairs at 2.53 Å, all of the V2–V2 pairs at 2.54 Å, all of the Cr–Fe pairs at 2.54 Å and all of the V2–V2 pairs at 2.62 Å (0.5 μB on V)", "energy_meV_per_magnetic_atom": -15.8}, {"order": "parallel spins on Cr and Fe with V1 and V2 opposed (0.4 μB on V, 0.8 μB on Cr and 1.5 μB on Fe)", "energy_meV_per_magnetic_atom": -0.1}, {"order": "parallel spins on Cr and Fe with V1 and V2 opposed (0.4 μB on V, 0.6 μB on Cr and 1.5 μB on Fe)", "energy_meV_per_magnetic_atom": 0}, {"order": "Cr opposed to Fe (spins opposed in all of the Cr–Fe pairs at 2.54 Å) (0.1 μB on V, 0.8 μB on Cr and 1.5 μB on Fe)", "energy_meV_per_magnetic_atom": 0.4}]}, "ground_state": {"method": "r²SCAN", "program": "dft", "energy_above_hull_meV_per_atom": 42}, "notes_on_the_results": {"notes": ["By their coarse meshes of k-points, the list's energies can be several meV off.", "Spins are opposed in all of the Cr–V2 pairs at 2.53 Å and in all of the Fe–V2 pairs at 2.53 Å.", "This is the lowest state found from 76 collinear starts. The list's distances and energies, per magnetic atom, are from rougher runs with fewer k-points, on one structure close to the final one. With the two compared states relaxed and with the full k-points, this state lies 9.2 meV per magnetic atom below the state that parallel spins led to. The atoms that count as magnetic here are 2/3 of the V, all of the Cr and all of the Fe."]}}